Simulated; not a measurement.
{"formula": "In2AlN3", "space_group": "Cmc2_1", "property": "vacancy", "of": {"defect": "Al vacancy", "charge": 0}, "method": {"name": "r²SCAN supercell, relaxed in a fixed cell", "program": "dft", "known_error": "In 25 pure metals the vacancy's energy was 0.3 eV from the measured one on average and up to 1.1 eV off, and five vacancies other than O's in compounds with a gap were 0.2 to 1.1 eV too low; no alloy or metallic compound was checked, and of magnetic compounds only two oxides, whose O vacancies were 0.3 and 0.9 eV too high."}, "notes": ["It is in a supercell of 72 atoms that repeats every 10.2 Å.", "In the compound the chemical potential of Al is at most its element's, and wherever it is lower, the vacancy costs less by as much.", "This functional tends to spread electrons that may really be localised, with a distortion and a deep level, and no starting structure was made to localise a single one.", "Only the neutral defect was calculated, though in a crystal with a gap a charged one may cost less.", "The remaining notes are on the crystal's structure and ground state.", "The gap in r²SCAN is typically 20 to 30% too narrow, by our tests."], "structure": {"cell": {"a": 10.206, "b": 5.874, "c": 5.442}, "sites": [["In", "8b", 0.1619, 0.1736, 0], ["Al", "4a", 0, 0.341, 0.4976], ["N", "4a", 0, 0.3681, 0.1487], ["N", "8b", 0.1512, 0.1817, 0.601]], "relaxed_in": "r²SCAN", "starting_structure": "a calculated one from the Alexandria database"}, "values": {"formation_energy_with_its_atom_put_in_its_element_eV": 8.92, "the_same_with_no_atom_moved_eV": 10.48, "element_as": "fcc Al (space group Fm-3m)", "change_of_net_moment_muB": null}, "ground_state": {"method": "r²SCAN", "program": "dft", "energy_above_hull_meV_per_atom": 12, "magnetic_order": "none"}, "notes_on_the_results": {"notes": ["Relaxing moves the nearest atoms: 4 N by between 1.28 Å inwards and 0.22 Å outwards. That counts only the distance from the site, and the whole move is up to 2.02 Å. The distances that shorten by 0.4 Å or more, to under 3.6 Å, are 2 N–N from 3.08 to 1.38 Å, 1 In–N from 3.86 to 2.95 Å, 1 Al–N from 3.86 to 2.86 Å, 1 In–N from 4.99 to 3.19 Å, 2 In–N from 3.84 to 3.27 Å, 1 In–N from 5.10 to 3.30 Å and 3 more, which may include new bonds.", "It has no moment in this cell, where both spins share an odd number of electrons equally, though a lone vacancy would have at least one unpaired. A state with 1.0 μB lies 0.26 eV lower in this cell. It was set aside, since it lies higher once each has its estimated correction for band filling. That estimate is rough for such a vacancy, so its moment is unsure. The crystal's gap in r²SCAN is 1.36 eV, and the vacancy leaves 2.0 electrons in it, about 0.5 eV above the valence band, and 2.0 electrons in it, about 0.8 eV above the valence band, and 1.0 electrons in the conduction band or near it. Electrons or holes crowd the band of so small a cell, and an estimate of that, 0.67 eV, has been taken off the energy. Even so, the vacancy's energy can lie 0.5 eV from a lone one's.", "A learned potential (PET-OMat) gave DFT its first guess. It also pushed the atoms around this vacancy to look for other minima, and the lowest that it reached in that way led DFT to the form that counts. Such a search can miss a still lower one. Seven further starting structures for DFT had a new bond between two of the vacancy's anions, or one anion moved into the empty site. Those gave no clearly lower form. Also relaxed: the same site from a starting structure with an anion in the empty site, 0.54 eV higher (its largest move is N's 1.98 Å, its shortest new contact is N–N at 1.31 Å and its highest filled level lies about 1.8 eV above the valence band); the same site from a starting structure with an anion in the empty site, 0.61 eV higher (its largest move is N's 2.11 Å, its shortest new contact is N–N at 1.37 Å and its highest filled level lies about 2.1 eV above the valence band); the same site from a starting structure with bonded anions, 0.71 eV higher (its largest move is N's 1.97 Å, its shortest new contact is N–N at 1.20 Å and its highest filled level lies about 1.7 eV above the valence band); the same site from the undistorted crystal, 0.90 eV higher; the same site from a starting structure with an anion in the empty site, 0.93 eV higher; the same site from a starting structure with bonded anions, 1.41 eV higher; the same site from a starting structure with bonded anions, 1.42 eV higher; the same site from a starting structure with bonded anions, 1.50 eV higher."]}, "run_times": {"this_property": ["The learned potential PET-OMat, relaxations of a supercell with a vacancy (71 atoms, 1 defect position): 42 s on 16 vCPUs (Intel Xeon).", "r²SCAN relaxation in a fixed cell, 19 runs (8 k-points): from 28 s (72 atoms, 5 steps) to 80 s (71 atoms, spin-polarised, 8 steps) on 16 vCPUs (AMD EPYC), summing to 16 min.", "r²SCAN single point, 21 runs (71 atoms): from 16 s (8 k-points) to 51 s (8 k-points, spin-polarised) on 16 vCPUs (AMD EPYC), summing to 11 min.", "r²SCAN single point, 4 runs: from 7 s (12 atoms, 48 k-points) to 81 s (71 atoms, 8 k-points, spin-polarised) on 4 vCPUs (Intel Xeon), summing to 2.9 min.", "Together these used 7.5 vCPU-hours.", "Its runs, timed or not, include those on the perfect crystal, but not any shared ones behind its element's energy."]}}